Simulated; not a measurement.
{"formula": "Y2Be2FeSi2O10", "space_group": "P2_1/c", "property": "magnetic ordering temperature, exchange couplings and magnons", "method": {"name": "r²SCAN+U (U = 2.5 eV on Fe) fit to collinear orders' energies, with a classical Monte Carlo", "program": "The DFT code and UppASD 6.0.2", "known_error": "On oxides and fluorides with a U it was mostly too low, and came within a quarter of the measured ordering temperature for 7 of 9 in our first test but only 1 of 11 in a second, where it gave 0.1 to 2 times the measured one, and it was far too high for a ferromagnetic iodide."}, "notes": ["These values belong to the calculated collinear order, which may well not be the real one, and another order would have others.", "The couplings are from the energies of collinear orders, with the relaxed crystal held. 13 runs were made, in cells of up to 68 atoms. The k-meshes have 18 to 30 points.", "The model leaves out anisotropy, which can hold a collinear order against a small gain.", "The Curie–Weiss temperature is much rougher than an ordering temperature, and can have the wrong sign where couplings compete.", "A coupling's neighbours are the number of such pairs that an atom of its first site has, on average.", "With the same couplings, quantum spins S would have mean-field and Curie–Weiss temperatures (S + 1)/S times as large as these classical ones.", "With a U the couplings and magnons may still be too strong. Classical spins order too low, which can hide that in the temperature.", "The remaining notes are on the crystal's structure and ground state.", "In our tests on oxides, the gap in r²SCAN with a U missed measured ones by 0.5 eV on average, and was about as often too wide as too narrow.", "r²SCAN+U can choose the wrong magnetic order, or give one to a crystal that really has none."], "caution": "Some of these results are doubtful; see the notes after them.", "values": {"neel_temperature_K": null, "mean_field_temperature_K": null, "curie_weiss_temperature_K": -1.4, "model_keeps_the_order": false, "magnon_bandwidth_meV": null, "mean_spins_with_what_they_induce_μB": {"Fe": 4.0}, "chief_couplings": [{"pair": "Fe–Fe", "distance_Å": 4.75, "neighbours": 2, "spins": "parallel", "J_meV": -0.11}, {"pair": "Fe–Fe", "distance_Å": 6.23, "neighbours": 4, "spins": "opposed", "J_meV": -0.02}, {"pair": "Fe–Fe", "distance_Å": 7.5, "neighbours": 2, "spins": "parallel", "J_meV": 0.0}, {"pair": "Fe–Fe", "distance_Å": 7.8, "neighbours": 4, "spins": "opposed", "J_meV": -0.01}, {"pair": "Fe–Fe", "distance_Å": 8.88, "neighbours": 2, "spins": "parallel", "J_meV": 0.0}]}, "structure": {"cell": {"a": 4.747, "b": 7.499, "c": 9.944, "beta": 90.61}, "sites": [["Y", "4e", 0.0011, 0.1071, 0.6714], ["Be", "4e", 0.4648, 0.5867, 0.3346], ["Fe", "2a", 0, 0, 0], ["Si", "4e", 0.4814, 0.2201, 0.4222], ["O", "4e", 0.2013, 0.0874, 0.1674], ["O", "4e", 0.2389, 0.0851, 0.4706], ["O", "4e", 0.3079, 0.6521, 0.1954], ["O", "4e", 0.3143, 0.1073, 0.8579], ["O", "4e", 0.324, 0.7133, 0.4506]], "relaxed_in": "r²SCAN+U (U = 2.5 eV on Fe)", "starting_structure": "a calculated one from the Materials Project"}, "ground_state": {"method": "r²SCAN+U", "program": "dft", "energy_above_hull_meV_per_atom": 0, "magnetic_order": "antiferromagnetic", "kind_of_order_is_decided_in_this_method": false}, "notes_on_the_results": {"notes": ["They are fitted to E = −Σ J e·e over pairs of unit vectors, so a positive J favours parallel spins. There are 5 couplings, out to 8.9 Å, which take in those of longer bonds. The fit has no separate term for one bond within that reach. The fit misses the energies by 0.00 meV per spin, where those energies span 0.32 meV per spin. One of the orders lies 0.18 meV per spin below the calculated order.", "All of one atom's couplings add up to: Fe −0.08 meV. In such a sum each counts as positive where it favours this order. In the model, parallel spins lie 0.14 meV per spin above this order, with the structure held.", "Cooled in UppASD, the model ends in another collinear order, 0.18 meV per spin below this order. In that state the Fe–Fe pairs at 4.75 Å that are parallel in this order have a mean cosine of −1.00, and the Fe–Fe pairs at 7.80 Å that are opposed in this order have a mean cosine of +1.00.", "In a classical Monte Carlo (UppASD) the cooled state orders at 0.64 K, against 1.1 K in mean field. Since that state isn't the collinear order that was calculated, neither of its temperatures is given as a value.", "The remaining notes are on the crystal's structure and ground state.", "The magnetic order is undecided, since the lowest states are too close to rank with confidence.", "The gap depends on the order: in r²SCAN+U and on the same k-points, another state, with a net moment of 4.0 μB per formula unit, has a gap that is 0.09 eV narrower."]}, "run_times": {"this_property": ["r²SCAN+U single point, 13 runs (spin-polarised): from 19 s (34 atoms, 30 k-points) to 45 s (68 atoms, 18 k-points) on 16 vCPUs (AMD EPYC), summing to 7.2 min.", "UppASD, classical Heisenberg Monte Carlo temperature scan with the model's ground state (2 spins and 14 couplings per cell, supercells of some thousands of spins): 24 s on 16 vCPUs (AMD EPYC).", "Together these used 2.0 vCPU-hours."]}}